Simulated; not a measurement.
{"material": "HfCuGa", "space_group": "P6_3/mmc (194)", "method": "Plane-wave PAW DFT in our DFT code, on a perfect, fully ordered crystal, which may really be disordered, or stable only at another pressure or temperature. The main method, r²SCAN, relaxed it at 0 K within its space group, and searched its primitive cell for a lower electronic or magnetic state. Its Fermi surface is in r²SCAN, PBEsol, LAK (the meta-GGA of Lebeda, Aschebrock and Kümmel), HSE06 and r²SCAN with spin–orbit coupling, all from that structure and any moments, with no further search. Spin–orbit coupling is left out unless it's named. The interpolated bands were cut into sheets at a row of energies, for a thermal mean at 295 K, and Chambers's formula was summed over the electrons' semiclassical orbits on them, without magnetic breakdown. Except in any section on phonons, the scattering isn't calculated. Every state is assumed to have either the same mean free path λ or the same relaxation time, whose size then cancels from the weak-field Hall coefficient. In r²SCAN, PBEsol, LAK and r²SCAN with spin–orbit coupling the sheets are the program's coarser ones, since the run with the usual ones failed. The Hall tensors for assumed scattering in r²SCAN, PBEsol, LAK and r²SCAN with spin–orbit coupling, at 295 K, and any bands' parts of them, come instead from further runs, in which our own code summed the weak-field limit of Chambers's formula over the sheets' triangles, with no orbits. Those sheets were cut at the usual accuracy, though in r²SCAN, PBEsol, LAK and r²SCAN with spin–orbit coupling without the program's optional refinement.", "definitions": "The Hall tensor R is that of E = (R B) × J, and is negative for electrons. Its mean is a third of its trace. The Hall density is 1/|eR|, from that mean, and counts the carriers only for a single round pocket. ρλ is the resistivity times an equal path, and its mean is that of the mean conductivity. The Hall mobility is the size of the mean R over the mean resistivity, so in an anisotropic metal it mixes directions. It's left out where the anisotropy is extreme, or puts it above the mobility for every choice of axes. The ballistic conductance is per area of the named plane. x lies along a, y in the plane of a and b, and z at right angles to both.", "tests": "Our tests, as shares of a Hall tensor's largest component (or of 0.5e-10 m³/C, if that is more), for assumed scattering: in the main method, finer meshes and sheets moved about 4,000 metals' tensors at 0 K by a median 0.3%, about one in 100 by over 10%, and the worst by 56%. Our own sum over the triangles stands in for the orbits where the usual sheets failed, where ρλ differs over tenfold between directions, or where the tensors at 0 and 295 K lie very far apart. In PBEsol, VASP with BoltzTraP2 repeated 131 cells of up to 8 atoms within a median 2.5% for equal paths and 5% for equal times, though a tenth were over about 20% off, and the worst 73%. The finer settings moved the mean transverse magnetoresistance at 100 T nm by a median 0.3% of itself and up to 20%, where it's over 0.001%. HSE06's k-mesh is twice as coarse as the others', and neither it nor the phonons' meshes were tested.", "lab_check": "Our Hall coefficients missed their lab check, which was fixed beforehand for equal paths. In 15 nonmagnetic compounds at room temperature, two of them silicides and none an aluminide, the main method's differed from the measured ones by a median 59%, with one sign wrong, and 5 of 14 elements' signs were wrong too. For equal times the compounds' differed by 57%, with no sign wrong. With the phonons' own scattering they differed by 39%, with no sign wrong, in the 14 that gave a value. Most of the measurements are of films or were read off figures, and three doubtful ones were left out. Other studies of three of our worst misses, which we looked for only afterwards, differ from those used by up to tenfold and lie nearer to ours, so these figures may overstate our errors up to twofold.", "doubts": ["Some of these results are doubtful; see the notes after them."], "with_the_phonons'_scattering": {"method": "The linearised Boltzmann equation was solved at 295 K, at each functional's own 0 K lattice and without spin–orbit coupling, with harmonic phonons and their couplings from density-functional perturbation theory. It leaves out thermal expansion, anharmonicity, defects and all other scattering. The mean free path is ρλ over the resistivity, averaged over three axes.", "no_result": {"r²SCAN": "Its harmonic phonons have imaginary modes, of up to 17i meV, beside which the scattering has no converged value."}}, "Hall_coefficient_at_295_K_for_assumed_scattering_1e-10_m3_C": {"r²SCAN": {"equal_mean_free_paths": {"field along a": 0.972, "field along c": 4.44, "mean": 2.13}, "equal_relaxation_times": {"field along a": 0.262, "field along c": 5.19, "mean": 1.9}}, "PBEsol": {"equal_mean_free_paths": {"field along a": 0.898, "field along c": 4.37, "mean": 2.05}, "equal_relaxation_times": {"field along a": 0.202, "field along c": 5.27, "mean": 1.89}}, "LAK": {"equal_mean_free_paths": {"field along a": 1.03, "field along c": 4.36, "mean": 2.14}, "equal_relaxation_times": {"field along a": 0.309, "field along c": 4.99, "mean": 1.87}}, "HSE06": {"equal_mean_free_paths": {"field along a": 1.16, "field along c": 4.58, "mean": 2.3}, "equal_relaxation_times": {"field along a": -0.164, "field along c": 5.17, "mean": 1.61}}, "r²SCAN with spin–orbit coupling": {"equal_mean_free_paths": {"field along a": 1.01, "field along c": 4.47, "mean": 2.17}, "equal_relaxation_times": {"field along a": 0.297, "field along c": 5.19, "mean": 1.93}}}, "its_mean_for_equal_paths": {"sign": "All 5 methods with a value have it positive, though they share that assumption.", "range_across_methods_1e-10_m3_C": 0.25, "as_percent_of_their_mean_size": 12.0}, "from_that_mean": {"r²SCAN": {"sign": "as of holes", "Hall_density_1e22_per_cm3": 2.93, "Hall_density_per_atom": 0.468, "Hall_mobility_for_each_nm_of_path_cm2_V_s": 2.04}, "PBEsol": {"sign": "as of holes", "Hall_density_1e22_per_cm3": 3.04, "Hall_density_per_atom": 0.485, "Hall_mobility_for_each_nm_of_path_cm2_V_s": 2.01}, "LAK": {"sign": "as of holes", "Hall_density_1e22_per_cm3": 2.91, "Hall_density_per_atom": 0.465, "Hall_mobility_for_each_nm_of_path_cm2_V_s": 2.05}, "HSE06": {"sign": "as of holes", "Hall_density_1e22_per_cm3": 2.72, "Hall_density_per_atom": 0.434, "Hall_mobility_for_each_nm_of_path_cm2_V_s": 2.01}, "r²SCAN with spin–orbit coupling": {"sign": "as of holes", "Hall_density_1e22_per_cm3": 2.88, "Hall_density_per_atom": 0.46, "Hall_mobility_for_each_nm_of_path_cm2_V_s": 2.02}}, "by_band_in_r²SCAN_for_equal_paths": {"about": "The bands near the Fermi level, upwards in energy, but for those with next to no part. Two that a screw axis sticks together on a face of the zone count as one.", "bands": [{"percent_of_the_conductivity": 59.1, "part_of_the_mean_Hall_coefficient_1e-10_m3_C": 3.08}, {"percent_of_the_conductivity": 40.9, "part_of_the_mean_Hall_coefficient_1e-10_m3_C": -0.958}]}, "magnetoresistance": {"about": "The rise of the resistivity in a field, in % and to no finer than 0.001, for equal paths. It depends only on the field times the path. A mean is over fields and currents along x, y and z. These values have no lab check.", "transverse_mean": {"r²SCAN": {"100 T nm": 1.7, "1000 T nm": 36.0}, "PBEsol": {"100 T nm": 1.8, "1000 T nm": 36.0}, "LAK": {"100 T nm": 1.8, "1000 T nm": 37.0}, "HSE06": {"100 T nm": 1.2, "1000 T nm": 37.0}, "r²SCAN with spin–orbit coupling": {"100 T nm": 2.0, "1000 T nm": 42.0}}, "longitudinal_mean": {"r²SCAN": {"100 T nm": 1.0, "1000 T nm": 17.0}, "PBEsol": {"100 T nm": 1.1, "1000 T nm": 17.0}, "LAK": {"100 T nm": 1.0, "1000 T nm": 17.0}, "HSE06": {"100 T nm": 0.62, "1000 T nm": 15.0}, "r²SCAN with spin–orbit coupling": {"100 T nm": 0.84, "1000 T nm": 15.0}}, "in_r²SCAN_at_100_T_nm": {"field along x": {"current along x": 1.3, "current along y": 2.8, "current along z": 0.98}, "field along y": {"current along x": 2.8, "current along y": 1.3, "current along z": 1.0}, "field along z": {"current along x": 1.4, "current along y": 1.4, "current along z": 0.47}}}, "Fermi_surface": {"r²SCAN": {"rho_lambda_1e-16_ohm_m2": {"along a": 11.4, "along c": 8.98, "mean": 10.5}, "mean_speed_1e5_m_s": 5.25, "ballistic_conductance_1e15_S_m2": {"(0001)": 0.723, "(10-10)": 0.647, "(11-20)": 0.669, "(10-11)": 0.718}}, "PBEsol": {"rho_lambda_1e-16_ohm_m2": {"along a": 11.4, "along c": 8.46, "mean": 10.2}, "mean_speed_1e5_m_s": 4.76, "ballistic_conductance_1e15_S_m2": {"(0001)": 0.76, "(10-10)": 0.649, "(11-20)": 0.669, "(10-11)": 0.734}}, "LAK": {"rho_lambda_1e-16_ohm_m2": {"along a": 11.3, "along c": 9.07, "mean": 10.5}, "mean_speed_1e5_m_s": 5.53, "ballistic_conductance_1e15_S_m2": {"(0001)": 0.721, "(10-10)": 0.653, "(11-20)": 0.673, "(10-11)": 0.716}}, "HSE06": {"rho_lambda_1e-16_ohm_m2": {"along a": 12.5, "along c": 9.82, "mean": 11.4}, "mean_speed_1e5_m_s": 6.0, "ballistic_conductance_1e15_S_m2": {"(0001)": 0.656, "(10-10)": 0.596, "(11-20)": 0.611, "(10-11)": 0.655}}, "r²SCAN with spin–orbit coupling": {"rho_lambda_1e-16_ohm_m2": {"along a": 11.7, "along c": 9.23, "mean": 10.7}, "mean_speed_1e5_m_s": 5.18, "ballistic_conductance_1e15_S_m2": {"(0001)": 0.703, "(10-10)": 0.629, "(11-20)": 0.651, "(10-11)": 0.7}}}, "at_0_K": {"Hall_coefficient_1e-10_m3_C": {"r²SCAN": {"equal_mean_free_paths": {"field along a": 1.05, "field along c": 4.39, "mean": 2.16}, "equal_relaxation_times": {"field along a": 0.338, "field along c": 5.16, "mean": 1.95}}}, "largest_change_of_a_component_with_finer_meshes_and_sheets_in_r²SCAN": {"equal_mean_free_paths": {"1e-10_m3_C": 0.005, "percent_of_the_largest_component": 0.1}, "equal_relaxation_times": {"1e-10_m3_C": 0.01, "percent_of_the_largest_component": 0.2}}}, "copper_calculated_likewise": {"Hall_coefficient_at_295_K_1e-10_m3_C": {"with_the_phonons'_scattering": {"r²SCAN": -0.399, "PBEsol": -0.389, "RPBE": -0.477}, "equal_mean_free_paths": {"r²SCAN": -0.357, "PBEsol": -0.358, "LAK": -0.35, "HSE06": -0.375}, "equal_relaxation_times": {"r²SCAN": -0.452, "PBEsol": -0.453, "LAK": -0.444, "HSE06": -0.472}}, "transverse_magnetoresistance_at_100_T_nm_percent": {"r²SCAN": 0.027, "PBEsol": 0.027, "LAK": 0.027, "HSE06": 0.028}}, "structure_in_r²SCAN": {"conventional_cell": {"lengths_A": [4.1919, 4.1919, 6.2957], "angles_deg": [90.0, 90.0, 120.0]}, "primitive_vectors_A": [[4.1919, 0.0, 0.0], [-2.0959, 3.6303, 0.0], [0.0, 0.0, 6.2957]], "fractional_sites": [["Hf", 0.0, 0.0, 0.0], ["Hf", 0.0, 0.0, 0.5], ["Cu", 0.3333, 0.6667, 0.25], ["Cu", 0.6667, 0.3333, 0.75], ["Ga", 0.3333, 0.6667, 0.75], ["Ga", 0.6667, 0.3333, 0.25]]}, "notes_on_the_results": {"doubts": ["In HSE06 the program warned of a possible lower state, with a gap or unpaired spins, though true metals can get that warning too. None was searched for.", "Its lattice has imaginary harmonic phonons at 295 K in r²SCAN, of up to 17i meV. Whether the real crystal keeps this structure wasn't calculated. In r²SCAN the program warned that its phonons hadn't converged with their meshes."]}, "run_times": ["r²SCAN relaxation of the crystal, with a search for lower electronic states, in our DFT code (6 atoms): 49 s on 32 vCPUs (AMD EPYC).", "r²SCAN Fermi sheets at 295 K, with their orbits in a magnetic field, in our DFT code, in which at least one calculation stopped for want of memory: 52 s on 16 vCPUs (Intel Xeon).", "r²SCAN Fermi sheets at 295 K, with their orbits in a magnetic field, in our DFT code (6 atoms): 68 s on 16 vCPUs (AMD EPYC 9755).", "r²SCAN Fermi sheets at 0 K, with their orbits in a magnetic field, in our DFT code, 2 runs (6 atoms): 27 to 35 s each on 16 vCPUs (AMD EPYC, AMD EPYC 9755).", "PBEsol Fermi sheets at 295 K, with their orbits in a magnetic field, in our DFT code, in which at least one calculation stopped for want of memory: 61 s on 16 vCPUs (Intel Xeon).", "PBEsol Fermi sheets at 295 K, with their orbits in a magnetic field, in our DFT code (6 atoms): 42 s on 16 vCPUs (Intel Xeon).", "LAK Fermi sheets at 295 K, with their orbits in a magnetic field, in our DFT code, in which at least one calculation stopped for want of memory: 39 s on 16 vCPUs (AMD EPYC).", "LAK Fermi sheets at 295 K, with their orbits in a magnetic field, in our DFT code (6 atoms): 37 s on 16 vCPUs (AMD EPYC).", "HSE06 Fermi sheets at 295 K, with their orbits in a magnetic field, in our DFT code (6 atoms): 72 s on 16 vCPUs (AMD EPYC).", "r²SCAN with spin–orbit coupling Fermi sheets at 295 K, with their orbits in a magnetic field, in our DFT code, in which at least one calculation stopped for want of memory: 256 s on 16 vCPUs (Intel Xeon).", "r²SCAN with spin–orbit coupling Fermi sheets at 295 K, with their orbits in a magnetic field, in our DFT code (6 atoms): 71 s on 16 vCPUs (Intel Xeon).", "r²SCAN phonons and their Hall coefficient, in our DFT code (6 atoms): 689 s on 32 vCPUs (AMD EPYC).", "r²SCAN Fermi sheets at 295 K, for the sum over their triangles, in our DFT code (6 atoms): 34 s on 16 vCPUs (Intel Xeon).", "PBEsol Fermi sheets at 295 K, for the sum over their triangles, in our DFT code (6 atoms): 22 s on 16 vCPUs (AMD EPYC).", "LAK Fermi sheets at 295 K, for the sum over their triangles, in our DFT code (6 atoms): 43 s on 16 vCPUs (Intel Xeon).", "r²SCAN with spin–orbit coupling Fermi sheets at 295 K, for the sum over their triangles, in our DFT code (6 atoms): 114 s on 16 vCPUs (Intel Xeon)."]}